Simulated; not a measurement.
{"formula": "AgScSe2", "space_group": "P-3m1", "property": "band gap", "method": {"name": "HSE06, without phonons or spin–orbit coupling, but for the values that name the coupling", "program": "dft", "known_error": "In our tests on 80 compounds of Cu or Ag, HSE06 missed the measured gap by 0.35 eV on average, and was usually too narrow."}, "notes": ["The change that spin–orbit coupling makes to the gap is from HSE06 made self-consistent with it."], "values": {"band_gap_eV": 1.52, "gap_type": "indirect", "valence_top_at": "A", "conduction_bottom_at": "L", "least_direct_gap_eV": 2.2, "least_direct_gap_at": "L", "band_gap_with_spin_orbit_eV": 1.38, "least_direct_gap_with_spin_orbit_eV": 2.18}, "structure": {"cell": {"a": 3.896, "c": 6.626}, "sites": [["Ag", "1a", 0, 0, 0], ["Sc", "1b", 0, 0, 0.5], ["Se", "2d", "1/3", "2/3", 0.2683]], "relaxed_in": "r²SCAN", "starting_structure": "a calculated one from the Materials Project"}, "ground_state": {"method": "r²SCAN", "program": "dft", "energy_above_hull_meV_per_atom": 0, "band_gap_eV": 0.98, "magnetic_order": "none"}, "run_times": {"this_property": ["HSE06 single point with band energies (4 atoms, 196 k-points, bands at 3 k-points): 41 s on 16 vCPUs (AMD EPYC).", "r²SCAN+SOC single point with band energies (4 atoms, 75 k-points, with a search for the band edges): 45 s on 4 vCPUs (AMD EPYC).", "HSE06+SOC single point with band energies (4 atoms, 196 k-points, bands at 1 k-point): 71 s on 16 vCPUs (AMD EPYC).", "Together these used 33 vCPU-minutes."]}}